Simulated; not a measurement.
{"formula": "C20H10BF2N3S4", "space_group": "P-1", "property": "point defect", "of": {"defect": "O on F's site", "site": ["F", "2i", 0.403, 0.7764, 0.1278]}, "method": {"name": "HSE06 supercell at one k-point, with the atoms held where r²SCAN+rVV10 left them after a search in PBEsol, and corrected for its size", "program": "VASP 6.6.1, with our DFT code for the band gap and the permittivities, and pydefect 0.10.1 for the correction"}, "caution": "Some of these results are doubtful; see the notes after them.", "structure": {"cell": {"a": 7.409, "b": 11.928, "c": 11.904, "alpha": 64.96, "beta": 84.01, "gamma": 77.34}, "sites": [["C", "2i", 0.049, 0.4396, 0.2525], ["C", "2i", 0.0779, 0.3853, 0.1658], ["C", "2i", 0.1231, 0.293, 0.0117], ["C", "2i", 0.2055, 0.4762, 0.2662], ["C", "2i", 0.2123, 0.9823, 0.7259], ["C", "2i", 0.2243, 0.1115, 0.6675], ["C", "2i", 0.2325, 0.5267, 0.3531], ["C", "2i", 0.2409, 0.3395, 0.5668], ["C", "2i", 0.2458, 0.4682, 0.4829], ["C", "2i", 0.2586, 0.9805, 0.2328], ["C", "2i", 0.2553, 0.3805, 0.1131], ["C", "2i", 0.2627, 0.931, 0.8476], ["C", "2i", 0.2793, 0.6564, 0.4268], ["C", "2i", 0.2842, 0.0379, 0.3081], ["C", "2i", 0.2887, 0.7834, 0.4037], ["C", "2i", 0.2813, 0.328, 0.0245], ["C", "2i", 0.2809, 0.1565, 0.7462], ["C", "2i", 0.2877, 0.2857, 0.69], ["C", "2i", 0.3149, 0.9636, 0.4339], ["C", "2i", 0.3161, 0.835, 0.4837], ["H", "2i", 0.0777, 0.5492, 0.6955], ["H", "2i", 0.0991, 0.2519, 0.9507], ["H", "2i", 0.1664, 0.9295, 0.6833], ["H", "2i", 0.2341, 0.0318, 0.1343], ["H", "2i", 0.2686, 0.8353, 0.9155], ["H", "2i", 0.2817, 0.1383, 0.2683], ["H", "2i", 0.3286, 0.3388, 0.7342], ["H", "2i", 0.3384, 0.0067, 0.4935], ["H", "2i", 0.34, 0.7749, 0.5811], ["H", "2i", 0.4074, 0.3165, 0.9728], ["B", "2i", 0.2491, 0.7742, 0.205], ["N", "2i", 0.2558, 0.6471, 0.3195], ["N", "2i", 0.2621, 0.8568, 0.2806], ["N", "2i", 0.2751, 0.5518, 0.5272], ["S", "2i", 0.0567, 0.6759, 0.8946], ["S", "2i", 0.1838, 0.2305, 0.5207], ["S", "2i", 0.324, 0.0375, 0.8917], ["S", "2i", 0.3892, 0.4442, 0.1715], ["F", "2i", 0.0902, 0.8173, 0.1383], ["F", "2i", 0.403, 0.7764, 0.1278]], "relaxed_in": "r²SCAN+rVV10", "starting_structure": "a measured one from the Crystallography Open Database"}, "values": {"stable_charges": null, "transition_levels": null}, "ground_state": {"method": "r²SCAN+rVV10", "program": "our DFT code", "energy_above_hull_meV_per_atom": 246, "magnetic_order": "none"}, "notes_on_the_results": {"notes": ["Charges from +1 to −1 were calculated, in a supercell of 160 atoms whose images lie 12.6 Å apart. There, at one mean-value k-point, away from Γ, VASP relaxed ten defect structures with PBEsol, and then, with r²SCAN+rVV10, the best at each charge that the defect held. A relaxation stops, often at its first step in the second functional, once it is predicted to gain under 4 meV more in the first or 8 meV in the second, and that gain is counted. One that runs out of steps may have up to 50 meV left. The size correction (after Kumagai and Oba) uses a static permittivity of 3.0 to 4.6 by axis. Of two sites it is on the one that is lowest at a charge of −1, by 0.16 eV in PBEsol. Its other charges were started only there, and on another site its levels may differ.", "VASP then ran HSE06 on three of the defect's structures and on the perfect cell, with the atoms held. Those are the states that were stable in r²SCAN or might become so, and the hybrid hasn't tested any other charge. The valence-band top is the perfect cell's highest level, moved by r²SCAN's step from its k-point to the true top, and the gap of 2.4 eV is HSE06's by our DFT code.", "Its levels in HSE06 aren't settled, since not every run finished soundly.", "Counting from the valence-band top, the study from r²SCAN+rVV10's energies, in the same gap, has (0/−1) at 0.59 eV.", "These further numbers aren't settled. By HSE06's own states, at 0 and −1, (0/−1) lies 0.71 eV above the valence-band top. The energy of so spread a hole depends on the cell. At its one k-point, the perfect crystal's highest filled level lies 0.02 eV below the valence-band top, and the hole gains up to 0.07 eV by exchange with itself.", "The remaining notes are on the crystal's structure and ground state.", "In our tests on crystals of molecules, so narrow a gap in r²SCAN+rVV10 was typically 25 to 40% narrower than HSE06's, which may itself be too narrow."], "on_the_method": {"known_error": "Only two deep acceptors' levels were checked, which were 0.06 and 0.13 eV deeper than measured."}}, "run_times": {"this_property": ["Our DFT code, r²SCAN single point, 2 runs (80 atoms): 18 s (45 k-points) and 25 s (12 k-points) on 16 vCPUs.", "Our DFT code, r²SCAN single point with band energies, 3 runs (80 atoms): from 16 s (24 k-points, bands at 4 k-points) to 48 s (12 k-points, bands at 45 k-points) on 16 vCPUs, summing to 1.7 min.", "Our DFT code, HSE06 single point with band energies (80 atoms, 8 k-points, bands at 2 k-points): 6.6 min on 32 vCPUs (Intel Xeon).", "Our DFT code, r²SCAN DFPT Γ-point phonons, permittivity and Born charges with their ground state (80 atoms, 24 k-points, further k-points of its own for the field's response): 16 min on 16 vCPUs (Intel Xeon).", "pydefect, finite-size charge corrections, 10 runs: 2 to 4 s each on 4 vCPUs (AMD EPYC), summing to 24 s.", "Its runs, timed or not, include those on the perfect crystal, and the semilocal search for the defect's structures."]}}